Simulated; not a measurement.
{"formula": "Ba4Cu2Si21", "space_group": "Ama2", "property": "relaxed structure and formation energy", "method": {"name": "r²SCAN", "program": "dft", "known_error": "On alloys and other crystals with few anions or none in our tests, it missed measured formation enthalpies by 0.05 eV per atom and volumes by 1.5% on average. Its competing phases and elements may have used any of our builds. Put on one zero, their energies agreed within 0.13 meV per atom in nine of ten, but about one magnetic run in fifty ended in another state."}, "notes": ["A learned potential took the relaxation's first steps, and DFT finished it. No distortion of lower symmetry was looked for, except any that an order of spins or orbitals brings, so the crystal may be unstable against one.", "The hull is built from a list of measured and predicted phases of these elements, in the same method. Most of those were relaxed by a learned potential and then loosely by DFT, which in a few left the potential's cell as it was.", "In our tests the cohesive energies of 22 transition metals missed by 0.4 eV per atom on average, and a compound carries its elements' errors in proportion.", "The states at the Fermi level are averaged over about 0.1 eV.", "A label such as Ba1 counts that element's sites, in the structure's order.", "The formation energy is relative to bcc Ba, fcc Cu and diamond Si.", "Our list of phases has no other structure of this formula, so none was compared.", "The relaxed crystal is itself among the listed phases, one from the Materials Project."], "structure": {"cell": {"a": 10.314, "b": 14.637, "c": 14.65}, "sites": [["Ba", "4a", 0, 0, 0], ["Ba", "4b", 0.25, 0.1142, 0.3607], ["Ba", "4b", 0.25, 0.251, 0.7365], ["Ba", "4b", 0.25, 0.3744, 0.1015], ["Cu", "4a", 0, 0, 0.4853], ["Cu", "4b", 0.25, 0.1244, 0.112], ["Si", "4b", 0.25, 0.0385, 0.8324], ["Si", "4b", 0.25, 0.1531, 0.9545], ["Si", "4b", 0.25, 0.3437, 0.5251], ["Si", "4b", 0.25, 0.3754, 0.3618], ["Si", "4b", 0.25, 0.4673, 0.6431], ["Si", "8c", 0.0567, 0.309, 0.2948], ["Si", "8c", 0.0632, 0.1892, 0.175], ["Si", "8c", 0.0647, 0.2481, 0.5525], ["Si", "8c", 0.0648, 0.4331, 0.7367], ["Si", "8c", 0.0659, 0.0646, 0.735], ["Si", "8c", 0.0661, 0.2486, 0.9213], ["Si", "8c", 0.1282, 0.4035, 0.8914], ["Si", "8c", 0.1298, 0.0935, 0.5806]], "relaxed_in": "r²SCAN", "before_relaxation": {"source": "a calculated one from the Materials Project", "space_group": "Ama2", "cell": {"a": 10.372, "b": 14.723, "c": 14.711}, "sites": [["Ba", "4a", 0, 0, 0], ["Ba", "4b", 0.25, 0.1153, 0.3645], ["Ba", "4b", 0.25, 0.2522, 0.7403], ["Ba", "4b", 0.25, 0.3747, 0.1066], ["Cu", "4a", 0, 0, 0.4899], ["Cu", "4b", 0.25, 0.1249, 0.1158], ["Si", "4b", 0.25, 0.0383, 0.8357], ["Si", "4b", 0.25, 0.1545, 0.9583], ["Si", "4b", 0.25, 0.3439, 0.5281], ["Si", "4b", 0.25, 0.3733, 0.3642], ["Si", "4b", 0.25, 0.4677, 0.6461], ["Si", "8c", 0.0563, 0.3083, 0.2983], ["Si", "8c", 0.0629, 0.189, 0.1791], ["Si", "8c", 0.0651, 0.2487, 0.5564], ["Si", "8c", 0.066, 0.4339, 0.7401], ["Si", "8c", 0.0668, 0.0648, 0.7393], ["Si", "8c", 0.0672, 0.2494, 0.9255], ["Si", "8c", 0.1294, 0.4045, 0.8953], ["Si", "8c", 0.1307, 0.0938, 0.5847]]}}, "values": {"formation_energy_eV_per_atom": -0.236, "energy_above_hull_meV_per_atom": 0, "cohesive_energy_eV_per_atom": 4.46, "band_gap_eV": 0.0, "states_at_fermi_level_per_eV_per_atom": 0.17, "unenhanced_sommerfeld_coefficient_mJ_per_K2_per_mol_of_atoms": 0.4, "density_g_per_cm3": 3.8, "volume_Å3_per_atom": 20.48, "magnetic_order": "none", "dimensions_of_bonding": 3, "is_polar": true, "nearest_neighbours_Å": {"Si–Si": 2.33, "Cu–Si": 2.34, "Ba–Si": 3.28}, "neighbours": {"Ba1": "22 Si at 3.36 to 4.15 Å and 2 Cu at 3.56 Å", "Ba2 and Ba4": "20 Si at 3.35 to 3.96 Å and 3 Cu at 3.57 to 3.66 Å [1 more Si at 4.13 to 4.15 Å]", "Ba3": "20 Si at 3.28 to 3.50 Å", "Cu1": "4 Si at 2.37 Å and 4 Ba (2 at 3.57 and 2 at 3.60 Å)", "Cu2": "4 Si (3 at 2.34 and 1 at 2.35 Å) and 4 Ba (2 at 3.56, 1 at 3.65 and 1 at 3.66 Å)", "Si1, Si3 and Si6": "4 Si at 2.40 to 2.50 Å and 3 Ba at 3.38 to 3.61 Å [1 more Ba at 4.13 to 4.15 Å]", "Si2, Si5 and Si7": "1 Cu at 2.34 to 2.35 Å, 3 Si at 2.40 to 2.50 Å and 4 Ba at 3.36 to 3.89 Å [5 more Si at 3.80 to 3.88 Å]", "Si4": "4 Si (3 at 2.43 and 1 at 2.44 Å) and 4 Ba (2 at 3.75, 1 at 3.81 and 1 at 3.82 Å)", "Si8 and Si11": "4 Si at 2.35 to 2.41 Å, 4 Ba (1 at 3.30 to 3.31 and 3 at 3.74 to 3.93 Å) and 2 Cu at 3.82 to 3.86 Å [more Si from 3.79 Å]", "Si9": "4 Si (1 at 2.37 and 3 at 2.40 Å) and 4 Ba at 3.28 to 3.78 Å", "Si10": "4 Si (1 at 2.33, 1 at 2.39 and 2 at 2.41 Å), 4 Ba (1 at 3.32, 2 at 3.90 and 1 at 4.05 Å) and 1 Cu at 3.84 Å [11 more Si at 3.79 to 3.95 Å]", "Si12 and Si13": "1 Cu at 2.37 Å, 3 Si at 2.39 to 2.51 Å and 4 Ba (3 at 3.35 to 3.47 and 1 at 3.94 to 3.96 Å) [more Si from 3.80 Å]"}, "lowest_mixture_of_other_formulas": [{"formula": "Ba4Cu3Si20", "space_group": "Pm-3n", "share_of_atoms": 0.667, "formation_energy_eV_per_atom": -0.246, "structure_is_from": "the Materials Project"}, {"formula": "Si", "share_of_atoms": 0.185}, {"formula": "BaSi2", "space_group": "Pnma", "share_of_atoms": 0.148, "formation_energy_eV_per_atom": -0.456, "structure_is_from": "the Materials Project"}], "energy_above_that_mixture_meV_per_atom": -5}, "notes_on_the_results": {"notes": ["No moments survive from a start with parallel spins."]}, "run_times": {"relaxation_and_ground_state": ["The learned potential PET-MAD, first guess at the structure, which DFT may not use (54 atoms): 13 s on 4 vCPUs (Intel Xeon).", "r²SCAN single point, 3 runs (54 atoms): from 45 s (32 k-points, light settings) to 2.9 min (16 k-points, spin-polarised) on 4 vCPUs (Intel Xeon), summing to 6.0 min.", "r²SCAN single point (54 atoms, 96 k-points): 31 s on 16 vCPUs (AMD EPYC).", "r²SCAN relaxation (54 atoms, 36 k-points, 4 steps): 55 s on 16 vCPUs (AMD EPYC).", "r²SCAN single point with band energies (54 atoms, 48 k-points, bands at 65 k-points): 62 s on 16 vCPUs (AMD EPYC).", "Together these used 65 vCPU-minutes."]}}